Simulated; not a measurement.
{"formula": "Zn2WMoN4", "space_group": "P-6m2", "property": "refractive index and optical absorption", "method": {"name": "r²SCAN by independent particles, moved to HSE06's gap, without excitons, local fields, phonons or spin–orbit coupling", "program": "dft", "known_error": "In our tests on 54 crystals with direct gaps over 1.2 eV, it missed the refractive index measured below the gap by 3% on average, while Abbe numbers were about a quarter too high, and absorption near the edge was often only half the measured."}, "notes": ["If p, d or f levels of W form a band edge, spin–orbit coupling mixes them, which can brighten a weak or forbidden transition, though not one that parity forbids, and can shrink the spread between polarisations.", "Coordinates of k are in the reciprocal axes of the conventional cell."], "caution": "The crystal's structure or ground state is in some doubt; see the notes after the results.", "structure": {"cell": {"a": 2.904, "c": 10.731}, "sites": [["Zn", "2g", 0, 0, 0.2511], ["W", "1c", "1/3", "2/3", 0], ["Mo", "1f", "2/3", "1/3", 0.5], ["N", "2h", "1/3", "2/3", 0.3797], ["N", "2i", "2/3", "1/3", 0.1209]], "relaxed_in": "r²SCAN", "starting_structure": "a calculated one from the Open Quantum Materials Database"}, "values": {"refractive_index_at_long_wavelengths": 3.39, "electronic_permittivity": 11.5, "refractive_index_at_589_nm": 3.81, "refractive_index_at_589_nm_by_polarisation": {"across c": 4.09, "along c": 3.19}, "birefringence_at_long_wavelengths": 0.586, "birefringence_at_589_nm": 0.895, "abbe_number": null, "onset_of_direct_absorption_at_1_per_μm_eV": 2.31, "onset_above_band_gap_eV": 1.39, "onset_of_direct_absorption_at_10_per_μm_eV": 2.73, "direct_absorption_at_589_nm_per_μm": 0, "efficiency_of_an_ideal_solar_cell_0.5_μm_thick_by_direct_absorption_percent": 4.7}, "ground_state": {"method": "r²SCAN", "program": "dft", "energy_above_hull_meV_per_atom": 51, "magnetic_order": "none"}, "notes_on_the_results": {"notes": ["Every transition is moved up by 0.59 eV, which makes the least direct gap 2.31 eV, as in HSE06. The band gap in HSE06 is 0.92 eV, and without phonons nothing is absorbed between the two.", "The transition across r²SCAN's least direct gap, at a point near k = (0.09, 0.08, 0), is weak: its Kane energy 2|p|²/m is 0.43 eV, as a mean over polarisations (0.65 across c and 0.00 along c). The first transition at that point whose mean Kane energy is 1 eV or more lies 1.40 eV higher.", "Some polarisation reaches 1 per μm at 2.31 eV, and at 2.47 eV all of them do, a spread of 0.15 eV. By axis, it is first reached at 2.31 eV across c and 2.47 eV along c.", "Up to 9 eV, the mean ε₂, smoothed by 0.1 eV, has peaks of 14 at 4.2 eV and 16 at 6.4 eV.", "The mean index rises by 0.4436 from 656 to 486 nm, for an Abbe number of 6.3, which doesn't count, since the crystal absorbs at or near those wavelengths.", "Sunlight (AM1.5G) offers 52.1 mA/cm² above the band gap of 0.92 eV, of which a film 500 nm thick on a mirror, with no reflection at its front, absorbs 8.7 by direct transitions. With only the radiative loss of a perfect absorber with that gap, a film's efficiency would be 4.7%. With so indirect a gap a real film also absorbs with a phonon's help, as silicon does, and could be far more efficient.", "The onsets share the error of HSE06's gap. In our tests on 27 semiconductors to which it gave under 1 eV, HSE06 missed the measured gap by 0.2 eV on average.", "The remaining notes are on the crystal's structure and ground state.", "In r²SCAN, a gap as narrow as this crystal's is often half the real one, or less."]}, "run_times": {"this_property": ["HSE06 single point with band energies (8 atoms, 243 k-points, bands at 4 k-points): 21 s on 16 vCPUs (AMD EPYC).", "HSE06 single point (8 atoms, 243 k-points): 13 s on 16 vCPUs (AMD EPYC).", "r²SCAN single point with independent-particle optics (8 atoms, 576 k-points, 66 bands, k·p interpolation between the k-points): 30 s on 4 vCPUs (AMD EPYC).", "r²SCAN single point with independent-particle optics (8 atoms, 576 k-points, 1 k-point for the optics, 22 empty bands): 11 s on 4 vCPUs (AMD EPYC).", "Together these used 12 vCPU-minutes."]}}